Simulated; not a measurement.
{"layers_of": "N", "formula": "N", "series": "Only the coverage changes.", "face": "Pt(111)", "about": "Part of a network of reactions for the thermal atomic layer deposition of Pt on itself. The slab was cut from the crystal at rev-vdW-DF2's lattice (a = 3.954 Å), and is 6.8 Å thick, with its lowest 50% of atoms held. In rev-vdW-DF2's tests of this slab with Cl, CO and an adatom, a finer k-mesh than the energies' moved an energy of adsorption by up to 0.02 eV (1.5%), a wider cell (where the site was the same) by 0.03 eV (1.7%), and more held layers by 0.04 eV (2.7%), where the percentages are of those energies' mean size.", "method": "Plane-wave PAW DFT in our DFT code. rev-vdW-DF2 made the structures and vibrations, from starts that learned potentials proposed, and r²SCAN+rVV10, optB88-vdW and RPBE are single points on those structures. optB88-vdW is close kin to rev-vdW-DF2, so their agreement shows little. RPBE has no dispersion, so it binds large fragments too weakly, to the slab and to each other. A star marks what is adsorbed. Energies are electronic, with no zero-point energy unless they say so. PET-MAD ran with D3 dispersion. The slab is Pt76, with its lowest 38 atoms held, in a cell of 1.29 nm² by 22.5 Å, with a dipole correction. Its k-mesh is 2×2 shifted for structures and 3×3 shifted for energies, which are extrapolated from a Gaussian smearing of 0.2 eV. Each energy had a search for lower electronic states. rev-vdW-DF2's also tested for a magnet, and the other methods have spin only where it found one. Each layer is the lowest that was found with every copy whole and touching the slab, and with no atom of the slab over about 1.8 Å from its site. It has to repeat with the cell, so an order that doesn't fit is missed. Copies may not come within bonding distance, of about 1.25 single bonds, except by metal, Si or B atoms, or as bare P. Nothing here tests a layer against breaking up, or against a compound of the film.", "known_errors": ["Against 9 binding energies of H, O and small molecules on Ru, Rh and Ir, derived from measurements, the mean absolute error was 0.33 eV (29% of the mean size) in rev-vdW-DF2, 0.49 (43%) in r²SCAN+rVV10, 0.33 (29%) in optB88-vdW and 0.29 (25%) in RPBE. In rev-vdW-DF2, all of them were too strong. RPBE's error is mostly that of NH₃ and two alkanes, which it binds too weakly or not at all. In rev-vdW-DF2, 7 differences between them of over 0.2 eV (0.61 on average) were 25% off, and 100% had the right sign. So rev-vdW-DF2 missed our pass mark (0.2 eV and 25%, with differences under 50% off and 85% right in sign). Trends between faces are barely tested. No measured case had a halogen, a precursor or a large ligand, or was on Mo or a compound.", "Against the 7 densest layers seen in vacuum on Ru and Rh, the mean absolute error was 0.10 of a layer (17% of the mean size) in rev-vdW-DF2, 0.14 (23%) in r²SCAN+rVV10, 0.10 (17%) in optB88-vdW and 0.08 (14%) in RPBE. Ours end where one more molecule binds by under 30 kT, partly at assumed temperatures, and Cl's and Br's were 56% and 31% too dense in rev-vdW-DF2, though slow sticking may limit the measured ones. Against 2 measured falls of binding with coverage on Ru, the mean absolute error was 0.18 eV (41% of the mean size) in rev-vdW-DF2, 0.15 (34%) in r²SCAN+rVV10, 0.18 (40%) in optB88-vdW and 0.07 (16%) in RPBE. So rev-vdW-DF2 met our pass mark (20% in the layers, and 0.2 eV and 50% in the falls). No measured case was of a large ligand, or on Mo or a compound.", "For 42 random fragments and faces, a search twice as long from another seed differed by 0.010 eV a copy on average over 216 counts (4% of their mean change with coverage), and 0.24 at worst, where no atom of the slab had moved by over 0.8 Å. Where one had, it was 0.037 eV a copy on average over 69 counts (11% of their mean change with coverage), and 0.23 at worst.", "In 54 random cases with no spin in the narrower cells, VASP's r²SCAN+rVV10 gave the changes in a copy's mean energy with coverage within 0.011 eV of this program's on average (2.4% of their mean size), and 0.05 eV at worst."], "search": "At each count the learned potential PET-MAD began 64 to 80 relaxations, of ordered and random arrangements and of changes to the lowest. Another learned potential also ranked the lowest, with short anneals. DFT relaxed up to 4 of each count, and a lower one may exist.", "reaction": "½ N2(g) → N*", "how_to_read": "A further copy's energy is the mean for those added since the row before. Structures have z from the clean slab's highest atom. Only the last listed copy vibrates, with everything else still, and it needn't be a typical one.", "clean_face_in_rev-vdW-DF2": {"sides_Å": [[12.19, 0.0], [-6.09, 10.55]], "repeats_of_its_smallest_cell": 19, "work_function_eV": 5.95, "highest_atoms_Å": "Pt -1.60 6.85 -2.30; Pt -1.92 9.63 -2.30; Pt 1.61 0.18 -2.30; Pt 1.29 2.96 -2.30; Pt 0.96 5.74 -2.30; Pt 0.64 8.51 -2.30; Pt 3.85 1.85 -2.30; Pt 3.53 4.63 -2.30; Pt 3.21 7.40 -2.30; Pt 2.89 10.18 -2.30; Pt 6.42 0.74 -2.30; Pt 6.10 3.52 -2.30; Pt 5.78 6.29 -2.30; Pt 5.45 9.07 -2.30; Pt 8.66 2.40 -2.30; Pt 8.34 5.18 -2.30; Pt -4.17 7.96 -2.30; Pt 11.23 1.29 -2.30; Pt -1.28 4.07 -2.30; Pt -3.20 6.67 0.00; Pt -3.52 9.45 0.00; Pt 0.01 0.00 0.00; Pt -0.31 2.78 0.00; Pt -0.63 5.56 0.00; Pt -0.96 8.34 0.00; Pt 2.25 1.67 0.00; Pt 1.93 4.45 0.00; Pt 1.61 7.23 0.00; Pt 1.29 10.01 0.00; Pt 4.82 0.56 0.00; Pt 4.50 3.34 0.00; Pt 4.18 6.12 0.00; Pt 3.86 8.89 0.00; Pt 7.06 2.23 0.00; Pt 6.74 5.01 0.00; Pt 6.42 7.78 0.00; Pt 9.63 1.12 0.00; Pt 9.31 3.89 0.00"}, "layers": [{"copies": 1, "per_nm²": 0.8, "each_further_copy_eV": {"rev-vdW-DF2": 0.16, "r²SCAN+rVV10": -0.04, "optB88-vdW": 0.25, "RPBE": 0.64, "range": "0.68 eV, 250% of their mean size (0.29 eV without RPBE)", "signs": "differ"}, "in_rev-vdW-DF2": {"copies_by_their_bonds": {"N to 3 Pt": 1}, "bonds_to_the_slab_Å": {"N–Pt": "1.93 to 1.94"}, "mean_bader_charge_e": -0.62, "work_function_eV": 5.94, "largest_move_of_a_slab_atom_Å": 0.17, "the_last_copy's_wavenumbers_cm-1": "413 521 525", "structure_Å": "N 2.57 5.93 0.96"}}, {"copies": 3, "per_nm²": 2.3, "each_further_copy_eV": {"rev-vdW-DF2": 0.26, "r²SCAN+rVV10": 0.12, "optB88-vdW": 0.34, "RPBE": 0.67, "range": "0.55 eV, 158% of their mean size (0.22 eV without RPBE)", "signs": "agree"}, "mean_of_all_copies_eV": {"rev-vdW-DF2": 0.23, "r²SCAN+rVV10": 0.07, "optB88-vdW": 0.31, "RPBE": 0.66}, "in_rev-vdW-DF2": {"copies_by_their_bonds": {"N to 3 Pt": 3}, "bonds_to_the_slab_Å": {"N–Pt": "1.94 to 1.95"}, "to_the_nearest_other_copy_Å": "5.65", "mean_bader_charge_e": -0.61, "work_function_eV": 5.98, "largest_move_of_a_slab_atom_Å": 0.16, "the_last_copy's_wavenumbers_cm-1": "463 498 507", "structure_Å": "N 0.34 4.29 1.08; N 7.98 0.92 1.08; N -5.12 9.23 1.07"}}, {"copies": 6, "per_nm²": 4.7, "each_further_copy_eV": {"rev-vdW-DF2": 0.64, "r²SCAN+rVV10": 0.52, "optB88-vdW": 0.73, "RPBE": 1.08, "range": "0.56 eV, 75% of their mean size (0.21 eV without RPBE)", "signs": "agree"}, "mean_of_all_copies_eV": {"rev-vdW-DF2": 0.43, "r²SCAN+rVV10": 0.29, "optB88-vdW": 0.52, "RPBE": 0.87}, "in_rev-vdW-DF2": {"copies_by_their_bonds": {"N to 3 Pt": 6}, "bonds_to_the_slab_Å": {"N–Pt": "1.93 to 1.99"}, "to_the_nearest_other_copy_Å": "3.06 to 4.79", "mean_bader_charge_e": -0.59, "work_function_eV": 6.08, "largest_move_of_a_slab_atom_Å": 0.23, "the_last_copy's_wavenumbers_cm-1": "489 497 521", "structure_Å": "N 3.15 0.34 1.11; N 7.91 0.87 1.10; N 5.19 4.68 1.14; N 4.85 7.74 1.13; N 10.36 2.71 1.17; N 0.03 7.02 1.11"}}, {"copies": 7, "per_nm²": 5.4, "each_further_copy_eV": {"rev-vdW-DF2": 0.84, "r²SCAN+rVV10": 0.75, "optB88-vdW": 0.9, "RPBE": 1.22, "range": "0.47 eV, 51% of their mean size (0.15 eV without RPBE)", "signs": "agree"}, "mean_of_all_copies_eV": {"rev-vdW-DF2": 0.49, "r²SCAN+rVV10": 0.36, "optB88-vdW": 0.57, "RPBE": 0.92}, "in_rev-vdW-DF2": {"copies_by_their_bonds": {"N to 3 Pt": 7}, "bonds_to_the_slab_Å": {"N–Pt": "1.93 to 1.99"}, "to_the_nearest_other_copy_Å": "3.09 to 4.63", "mean_bader_charge_e": -0.59, "work_function_eV": 6.13, "largest_move_of_a_slab_atom_Å": 0.53, "the_last_copy's_wavenumbers_cm-1": "493 499 507", "structure_Å": "N 2.34 8.90 1.20; N -5.12 9.40 1.16; N -0.25 7.00 1.23; N 5.44 2.01 1.11; N 7.42 6.33 1.13; N 2.70 5.73 1.23; N 10.27 2.59 1.10"}}, {"copies": 9, "per_nm²": 7.0, "each_further_copy_eV": {"rev-vdW-DF2": 1.4, "r²SCAN+rVV10": 1.33, "optB88-vdW": 1.5, "RPBE": 1.86, "range": "0.53 eV, 35% of their mean size (0.17 eV without RPBE)", "signs": "agree"}, "mean_of_all_copies_eV": {"rev-vdW-DF2": 0.69, "r²SCAN+rVV10": 0.57, "optB88-vdW": 0.78, "RPBE": 1.13}, "in_rev-vdW-DF2": {"copies_by_their_bonds": {"N to 3 Pt": 9}, "bonds_to_the_slab_Å": {"N–Pt": "1.92 to 2.00"}, "to_the_nearest_other_copy_Å": "2.76 to 3.20", "mean_bader_charge_e": -0.57, "work_function_eV": 6.27, "largest_move_of_a_slab_atom_Å": 0.59, "the_last_copy's_wavenumbers_cm-1": "469 520 536", "structure_Å": "N 3.04 3.05 1.16; N 0.48 1.54 1.18; N 8.09 1.17 1.28; N -0.63 9.78 1.26; N -2.12 5.28 1.12; N 2.37 8.67 1.30; N 2.63 5.92 1.13; N 7.27 6.34 1.22; N -5.16 9.23 1.17"}}, {"copies": 12, "per_nm²": 9.3, "each_further_copy_eV": {"rev-vdW-DF2": 1.86, "r²SCAN+rVV10": 1.78, "optB88-vdW": 1.96, "RPBE": 2.32, "range": "0.54 eV, 27% of their mean size (0.18 eV without RPBE)", "signs": "agree"}, "mean_of_all_copies_eV": {"rev-vdW-DF2": 0.99, "r²SCAN+rVV10": 0.88, "optB88-vdW": 1.08, "RPBE": 1.43}, "in_rev-vdW-DF2": {"copies_by_their_bonds": {"N to 3 Pt": 12}, "bonds_to_the_slab_Å": {"N–Pt": "1.92 to 2.01"}, "to_the_nearest_other_copy_Å": "2.59 to 2.88", "mean_bader_charge_e": -0.56, "work_function_eV": 6.49, "largest_move_of_a_slab_atom_Å": 0.54, "the_last_copy's_wavenumbers_cm-1": "510 554 560", "structure_Å": "N 4.88 7.82 1.35; N 0.61 1.43 1.16; N 5.45 2.16 1.25; N -2.08 5.53 1.16; N 7.47 6.63 1.24; N 3.05 0.26 1.23; N 8.09 1.02 1.22; N 10.27 2.65 1.18; N 5.18 4.74 1.31; N 2.24 8.66 1.23; N 2.36 5.78 1.27; N -0.41 9.62 1.28"}}, {"copies": 15, "per_nm²": 11.7, "each_further_copy_eV": {"rev-vdW-DF2": 2.05, "r²SCAN+rVV10": 1.95, "optB88-vdW": 2.16, "RPBE": 2.53, "range": "0.58 eV, 27% of their mean size (0.21 eV without RPBE)", "signs": "agree"}, "mean_of_all_copies_eV": {"rev-vdW-DF2": 1.2, "r²SCAN+rVV10": 1.09, "optB88-vdW": 1.29, "RPBE": 1.65}, "in_rev-vdW-DF2": {"copies_by_their_bonds": {"N to 3 Pt": 15}, "bonds_to_the_slab_Å": {"N–Pt": "1.92 to 2.02"}, "to_the_nearest_other_copy_Å": "2.55 to 2.81", "mean_bader_charge_e": -0.54, "work_function_eV": 6.75, "largest_move_of_a_slab_atom_Å": 0.38, "the_last_copy's_wavenumbers_cm-1": "529 534 585", "structure_Å": "N -0.09 6.99 1.20; N 8.11 0.93 1.22; N 7.48 6.74 1.26; N 5.13 4.84 1.37; N -2.14 5.47 1.23; N 2.50 5.87 1.29; N 10.38 2.54 1.23; N 2.32 8.78 1.28; N 4.91 7.85 1.27; N 3.11 0.14 1.25; N 5.43 2.05 1.28; N 0.51 1.35 1.20; N 7.71 3.73 1.36; N 2.80 3.20 1.27; N -0.41 9.74 1.26"}}, {"copies": 19, "per_nm²": 14.8, "each_further_copy_eV": {"rev-vdW-DF2": 2.26, "r²SCAN+rVV10": 2.18, "optB88-vdW": 2.38, "RPBE": 2.79, "range": "0.61 eV, 25% of their mean size (0.20 eV without RPBE)", "signs": "agree"}, "mean_of_all_copies_eV": {"rev-vdW-DF2": 1.42, "r²SCAN+rVV10": 1.32, "optB88-vdW": 1.52, "RPBE": 1.89}, "in_rev-vdW-DF2": {"copies_by_their_bonds": {"N to 3 Pt": 19}, "bonds_to_the_slab_Å": {"N–Pt": "1.99"}, "to_the_nearest_other_copy_Å": "2.79 to 2.80", "mean_bader_charge_e": -0.51, "work_function_eV": 7.33, "largest_move_of_a_slab_atom_Å": 0.11, "the_last_copy's_wavenumbers_cm-1": "560 568 568", "structure_Å": "N 4.49 10.37 1.27; N 0.32 4.26 1.27; N 2.24 8.70 1.27; N 10.26 2.59 1.27; N 0.00 7.04 1.27; N 8.02 0.93 1.27; N -2.25 5.37 1.27; N -0.32 9.81 1.27; N 7.70 3.70 1.27; N -2.57 8.15 1.27; N 5.45 2.04 1.27; N 7.38 6.48 1.27; N 3.21 0.37 1.27; N 5.13 4.81 1.27; N -5.13 9.26 1.27; N 2.89 3.15 1.27; N 4.81 7.59 1.27; N 0.64 1.48 1.27; N 2.56 5.92 1.27"}}], "denser_layers": "With 20 copies PET-MAD's relaxations left no such layer: two copies came within bonding distance (32 starts). DFT didn't try that count. So the last row is where the search ended, and a real layer may saturate before or after it.", "whether_the_methods_agree_on_further_copies": {"margin_eV": 0.05, "on_each_member's_sign": {"agree": 7, "disagree": 0, "too_close_to_tell": 1}, "on_each_pair's_order": {"agree": 27, "disagree": 0, "too_close_to_tell": 1}}, "at_equilibrium": {"about": "Which of these counts, or none, has the lowest free energy under 10 Pa of N2 as an ideal gas. Every copy is given the last one's harmonic vibrations, or the nearest row's where that copy isn't bound as most are, with modes under 50 cm⁻¹ raised to that. The entropy of their arrangement is left out, so it's rough, and it says nothing of how fast the layer forms, or of whether it reacts instead.", "°C": [200, 300, 400], "copies": {"rev-vdW-DF2": [0, 0, 0], "r²SCAN+rVV10": [0, 0, 0], "optB88-vdW": [0, 0, 0], "RPBE": [0, 0, 0]}, "the_next_lowest_in_rev-vdW-DF2": ["1, at +0.76 eV a cell", "1, at +0.89 eV a cell", "1, at +1.01 eV a cell"]}, "run_times": ["a search for a fragment's layers with the learned potential PET-MAD (101 atoms): 1,856 s on 16 vCPUs (Intel Xeon).", "anneals by molecular dynamics, and relaxations with a learned potential, and not DFT, 8 runs (77 to 95 atoms): 38 to 52 s each on one shared H100.", "relaxations with a learned potential, and not DFT, 8 runs (77 to 95 atoms): 1 s each on one shared H100.", "rev-vdW-DF2 relaxation of a slab in our DFT code, 28 runs (76 to 95 atoms): 55 to 455 s each on 16 vCPUs (AMD EPYC, Intel Xeon).", "rev-vdW-DF2 single point on a slab in our DFT code, with a search for lower electronic states, 10 runs (76 to 95 atoms): 46 to 900 s each on 16 vCPUs (AMD EPYC, Intel Xeon).", "r²SCAN+rVV10 single point on a slab in our DFT code, with a search for lower electronic states, 9 runs (76 to 95 atoms): 208 to 1,295 s each on 16 vCPUs (AMD EPYC, Intel Xeon).", "optB88-vdW single point on a slab in our DFT code, with a search for lower electronic states, 9 runs (76 to 95 atoms): 65 to 264 s each on 16 vCPUs (AMD EPYC, Intel Xeon).", "RPBE single point on a slab in our DFT code, with a search for lower electronic states, 9 runs (76 to 95 atoms): 43 to 128 s each on 16 vCPUs (AMD EPYC, Intel Xeon).", "rev-vdW-DF2 force constants of an adsorbate by finite differences in our DFT code, 8 runs (77 to 95 atoms): 161 to 565 s each on 16 vCPUs (AMD EPYC, Intel Xeon)."]}